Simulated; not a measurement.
{"formula": "Ba2GeSb4S10", "space_group": "P4_2/mbc", "property": "point defect", "of": {"defect": "Eu on Sb's site", "site": ["Sb", "8h", 0.039, 0.845, 0]}, "method": {"name": "r²SCAN+rVV10 supercell at one k-point, searched from several starting structures in PBEsol, corrected for its size, and set against HSE06's band edges", "program": "VASP 6.6.1, with our DFT code for the band edges and the permittivity, and pydefect 0.10.1 for the correction", "known_error": "Levels of a 4f shell weren't checked against measurement, but in r²SCAN Eu's lay 1.1 and 2.9 eV nearer the valence band, in two crystals, than an empirical model of spectra puts them; formation energies were 0.5 eV off for Schottky and Frenkel pairs, nearly all in halides, and a like calculation of neutral oxygen vacancies was 0.8 eV off."}, "notes": ["Charges from +2 to −2 were calculated, in a supercell of 68 atoms whose images lie 11.4 Å apart. There, at one mean-value k-point, away from Γ, VASP relaxed 19 defect structures with PBEsol, and then, with r²SCAN+rVV10, the best at each charge that the defect held. A relaxation stops, often at its first step in the second functional, once it is predicted to gain under 4 meV more in the first or 8 meV in the second, and that gain is counted. One that runs out of steps may have up to 50 meV left. The size correction (after Kumagai and Oba) uses a static permittivity of 18 to 26 by axis. Of two sites it is on the one that is lowest at a charge of 0, by 0.40 eV in PBEsol. Its other charges were started only there, and on another site its levels may differ.", "Where Eu has a partly filled d or f shell, its levels are less sure, since r²SCAN misplaces such a shell. Spin–orbit coupling is left out, though it is strong in the f shell of Eu.", "Each charge's spin was set by Hund's rule. An electron that might trap itself beside it wasn't sought. Only the nearest neighbours are listed, so longer bonds may be left out.", "The remaining notes are on the crystal's structure and ground state.", "The gap in r²SCAN+rVV10 is typically 20 to 30% too narrow, by our tests."], "structure": {"cell": {"a": 11.393, "c": 13.569}, "sites": [["Ba", "8g", 0.2334, 0.7334, 0.25], ["Ge", "4b", 0, 0, 0.25], ["Sb", "8h", 0.039, 0.845, 0], ["Sb", "8h", 0.1309, 0.4126, 0], ["S", "8h", 0.2306, 0.7437, 0], ["S", "16i", 0.0192, 0.1531, 0.3492], ["S", "16i", 0.021, 0.3185, 0.1335]], "relaxed_in": "r²SCAN+rVV10", "starting_structure": "a measured one from the Crystallography Open Database"}, "values": {"host_band_gap_eV": 1.85, "stable_charges": [0, -1], "transition_levels": [{"charges": "0/-1", "above_valence_band_eV": 0.71, "below_conduction_band_eV": 1.15}], "formation_energy_with_fermi_level_at_valence_band_top_eV": {"0": 0.38, "-1": 1.09, "-2": 3.02}, "formation_energy_with_fermi_level_in_mid_gap_eV": 0.16, "growth_for_these_energies": {"favours_the_defect": "most", "chemical_potentials_from_elements_at_0_K_eV": {"Eu": -5.27, "Sb": -0.85}, "in_equilibrium_with": ["elemental S", "solid Ba₂GeS₄ (structure by analogy)", "solid Eu₂SbS₄ (structure by analogy)"]}, "unpaired_electrons": {"0": 6, "-1": 7}, "capture_of_a_carrier": {"charge_before": 0, "captures": "electron", "zero_phonon_line_eV": 1.15, "relaxation_energy_eV": 0.39, "mean_phonon_energy_meV": 14, "huang_rhys_factor": 27.8, "classical_barrier_to_nonradiative_capture_eV": 0.36, "emission_peak_if_radiative_eV": 0.75, "emission_width_at_300_K_eV": 0.34}}, "ground_state": {"method": "r²SCAN+rVV10", "program": "our DFT code", "energy_above_hull_meV_per_atom": 0, "magnetic_order": "none"}, "notes_on_the_results": {"notes": ["Aligned by the mean electrostatic potential, HSE06's valence-band top lies 0.27 eV below r²SCAN+rVV10's, and its conduction-band bottom 0.18 eV above r²SCAN+rVV10's, whose gap is 1.41 eV with the supercell's settings. These values leave out spin–orbit coupling, which hardly changes the ground state's gap. Unless it is said below, a deep level stays put while those edges move, so its depth changes by that edge's shift.", "At a charge of 0, with six unpaired electrons and 94% of the atoms' spin on one Eu, it has 8 S at 2.86 to 3.42 Å and 1 Sb at 3.49 Å, where Sb had 5 S at 2.47 to 2.88 Å and 1 Sb at 3.64 Å, and lies 0.4 Å off the site. At a charge of −1, with seven unpaired electrons and 98% of the atoms' spin on one Eu, it has 8 S at 2.91 to 3.35 Å and 2 Sb at 3.51 Å, where Sb had 5 S at 2.47 to 2.88 Å and 2 Sb at 3.52 to 3.64 Å, and lies 0.4 Å off the site.", "At a charge of 0 the defect can capture an electron from the conduction-band bottom, which frees 1.15 eV. The atoms then move, by 1.8 amu^½ Å in mass-weighted distance, and give 0.39 eV to phonons, so the emission peaks at 0.75 eV. Of that relaxation, 0.15 eV is the correction for the cell's size, mostly for the ions' polarisation beyond it. The motion and its forces are only those within the cell. By the forces that set off that motion, the phonons' mean energy is 14 meV, and so the Huang–Rhys factor is 28. That makes the band 0.18 eV wide at half its height in the cold, and 0.34 eV at 300 K. The two states' parabolas cross 0.36 eV up, which is the classical barrier to capture without light. Any error in HSE06's gap passes into these energies. Stiff modes rule the phonons' mean energy, so the Huang–Rhys factor is a lower bound. This isn't the light of a transition within Eu's own d or f shells, which wasn't calculated. The electron is taken from its band's edge, though by this method it first traps itself in this crystal, by perhaps 0.22 eV, which would lower the zero-phonon line by as much. In our tests in GaN, this method's emission peaks were 0.15 to 0.9 eV too low.", "With the Fermi level less than 0.76 eV below the conduction-band bottom its energy is below zero, so it would form until it had pushed the Fermi level back."]}, "run_times": {"this_property": ["Our DFT code, r²SCAN single point, 2 runs (68 atoms): 13 s (8 k-points) and 27 s (36 k-points) on 16 vCPUs (AMD EPYC).", "Our DFT code, r²SCAN single point with band energies, 3 runs (68 atoms): from 19 s (8 k-points, bands at 3 k-points) to 44 s (8 k-points, bands at 21 k-points) on 16 vCPUs (AMD EPYC), summing to 94 s.", "Our DFT code, HSE06 single point (68 atoms, 2 k-points): 6.5 min on 32 vCPUs (AMD EPYC).", "Our DFT code, r²SCAN DFPT Γ-point phonons, permittivity and Born charges with their ground state (68 atoms, 3×3×3 k-mesh, further k-points of its own for the field's response): 12 min on 16 vCPUs (AMD EPYC).", "pydefect, finite-size charge corrections, 19 runs: 2 to 4 s each on 4 vCPUs, summing to 47 s.", "Its runs, timed or not, include those on the perfect crystal, and any on an element, but not those behind its hull of competing phases."]}}